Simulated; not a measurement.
{"formula": "K3Ho(PO4)2", "space_group": "P2_1/m", "property": "dielectric response", "method": {"name": "r²SCAN perturbation theory, at 0 K", "program": "our DFT code", "known_error": "In our tests against measurements, in r²SCAN, electronic permittivities of main-group and closed-shell compounds were typically 4% too high (65 crystals), and static ones under 20 were 4% off (85, mostly measured at room temperature); in oxides with 4f in the core, three electronic ones were within 7% and four static ones under 30 were 1 to 22% off."}, "notes": ["The indices and the reflectance, at normal incidence, hold well below the gap and above the vibrations, and the polarisability is by Clausius and Mossotti's relation. A single permittivity is a mean over directions, and the single index and the reflectance follow from the mean electronic permittivity. The principal indices are listed lowest first, and the birefringence is their spread.", "Tensors have x along a and y in the plane of a and b, and a Born tensor is that of the atom at its site's listed position, with a row for each direction of the field. An element's sites are numbered in the structure's order.", "The listed frequencies are harmonic, at Γ and transverse, with each degenerate set given once. Stability away from Γ wasn't calculated.", "The remaining notes are on the crystal's structure and ground state.", "Ho is calculated as trivalent, with its 4f electrons held in the core, so their moment and levels are left out. Its PAW file is pslibrary's, regenerated with an added f projector that was set by agreement with VASP.", "The gap in r²SCAN is usually too narrow, but the 4f levels that are left out, above all Pr's and Tb's, can really lie inside a wide gap, and make the real one narrower still."], "values": {"static_permittivity": 8.95, "electronic_permittivity": 2.7, "ionic_permittivity": 6.25, "refractive_index": 1.64, "principal_refractive_indices": [1.617, 1.652, 1.659], "birefringence": 0.042, "reflectance_below_the_gap": 0.059, "electronic_polarisability_Å3_per_formula_unit": 16.6, "static_permittivity_tensor": [[6.88, 0, -0.68], [0, 11.3, 0], [-0.68, 0, 8.7]], "electronic_permittivity_tensor": [[2.62, 0, 0.02], [0, 2.73, 0], [0.02, 0, 2.75]], "born_charges_e": [{"site": "K1", "mean": 1.24, "tensor": [[1.37, 0, 0.09], [0, 1.16, 0], [0.08, 0, 1.19]]}, {"site": "K2", "mean": 1.18, "tensor": [[1.18, 0, 0.01], [0, 1.17, 0], [0.03, 0, 1.2]]}, {"site": "K3", "mean": 1.21, "tensor": [[1.36, 0, 0.04], [0, 1.14, 0], [0.03, 0, 1.13]]}, {"site": "Ho", "mean": 3.9, "tensor": [[3.19, 0, 0.06], [0, 4.17, 0], [0.19, 0, 4.35]]}, {"site": "P1", "mean": 3.16, "tensor": [[2.59, 0, 0], [0, 3.51, 0], [-0.33, 0, 3.39]]}, {"site": "P2", "mean": 3.54, "tensor": [[3.34, 0, 0.01], [0, 3.65, 0], [0.09, 0, 3.64]]}, {"site": "O1", "mean": -1.67, "tensor": [[-1.59, 0, -0.3], [0, -1.25, 0], [-0.14, 0, -2.17]]}, {"site": "O2", "mean": -1.65, "tensor": [[-1.82, 0, 0.21], [0, -1.33, 0], [0.3, 0, -1.79]]}, {"site": "O3", "mean": -1.86, "tensor": [[-1.44, 0, 0.52], [0, -1.32, 0], [0.56, 0, -2.83]]}, {"site": "O4", "mean": -1.66, "tensor": [[-2.37, 0, 0.02], [0, -1.28, 0], [-0.01, 0, -1.34]]}, {"site": "O5", "mean": -1.77, "tensor": [[-1.39, 0.06, 0.05], [0.08, -2.3, 0.57], [0.03, 0.6, -1.63]]}, {"site": "O6", "mean": -1.93, "tensor": [[-1.51, 0.55, -0.39], [0.68, -2.51, 0.8], [-0.43, 0.73, -1.77]]}], "infrared_active_frequencies_cm-1": [64, 97, 102, 114, 115, 121, 132, 142, 154, 156, 180, 184, 187, 194, 195, 199, 216, 231, 238, 248, 249, 390, 400, 408, 465, 533, 541, 567, 579, 585, 599, 933, 966, 981, 997, 1010, 1057, 1072, 1111], "permittivity_that_each_adds": [0.76, 0.48, 0.03, 0.22, 0.03, 0.06, 0.17, 0.33, 0.89, 0.01, 0.13, 0.12, 0.25, 0.63, 0.21, 0.09, 0.74, 0.2, 0.05, 0.03, 0.14, 0.0, 0.01, 0.0, 0.0, 0.03, 0.03, 0.05, 0.02, 0.02, 0.04, 0.0, 0.01, 0.12, 0.07, 0.16, 0.07, 0.04, 0.0], "other_optical_frequencies_cm-1": [76, 88, 94, 103, 111, 113, 124, 127, 129, 142, 154, 155, 164, 173, 183, 188, 195, 198, 200, 217, 222, 233, 256, 261, 413, 414, 424, 451, 555, 558, 568, 576, 585, 610, 937, 972, 982, 996, 998, 1030, 1067, 1101], "highest_polar_longitudinal_frequency_cm-1": 1133}, "structure": {"cell": {"a": 7.363, "b": 5.608, "c": 9.327, "beta": 90.79}, "sites": [["K", "2e", 0.0041, 0.25, 0.1909], ["K", "2e", 0.2975, 0.25, 0.9192], ["K", "2e", 0.8652, 0.25, 0.5884], ["Ho", "2e", 0.5066, 0.25, 0.2888], ["P", "2e", 0.316, 0.25, 0.5729], ["P", "2e", 0.728, 0.25, 0.9096], ["O", "2e", 0.2171, 0.25, 0.4253], ["O", "2e", 0.5193, 0.25, 0.5391], ["O", "2e", 0.6697, 0.25, 0.0682], ["O", "2e", 0.9344, 0.25, 0.8971], ["O", "4f", 0.2646, 0.0257, 0.66], ["O", "4f", 0.3505, 0.5256, 0.166]], "relaxed_in": "r²SCAN", "starting_structure": "a calculated one from the Materials Project"}, "ground_state": {"method": "r²SCAN", "program": "our DFT code", "energy_above_hull_meV_per_atom": 0, "magnetic_order_without_4f_moments": "none"}, "notes_on_the_results": {"notes": ["Of the 6.25 that the ions add to the mean permittivity, 0.89 comes from the vibration at 154 cm⁻¹ (kinetic energy 45% K, 30% O, 14% Ho and 10% P), 0.76 from that at 64 cm⁻¹ (68% O and 13% Ho) and 0.74 from that at 216 cm⁻¹ (45% O, 21% K, 20% Ho and 14% P). The polar vibrations' mean frequency, weighted by what each adds and taken over inverse squares, is 127 cm⁻¹.", "The lowest optical vibration's kinetic energy is 68% O and 13% Ho, and the highest one's 58% O and 41% P.", "The structure's symmetry forbids piezoelectricity."]}, "run_times": {"this_property": ["Our DFT code, r²SCAN DFPT Γ-point phonons, permittivity and Born charges with their ground state (28 atoms, 24 k-points): 22 min on 16 vCPUs (Intel Xeon)."]}}